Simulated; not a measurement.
{"material": "amorphous SiO₂/largely crystalline HfO₂ with an oxide layer of 75% Dy and 25% Na", "family": "dipole layers between amorphous silica and largely crystalline hafnia", "design": {"dopant": "Na", "codopant": "Dy", "share": 75}, "added_cations_1e14_per_cm2": {"Dy": 5.44, "Na": 1.81}, "method": "Learned potentials made this structure. NEP89 quenched the two films, and PET-MAD relaxed them, and then, with every mass set to 25 u, melted the middle of the stack at 5000 K, held it at 3200 K for 4.5 ps, cooled it to 1400 K in 9 ps and then to 100 K, and relaxed it. r²SCAN in our DFT code at 500 eV (PAW, Γ point, dipole correction) then relaxed it for up to 12 steps, towards 0.12 eV/Å. Atoms tagged 0 stayed where the potentials put them, and those tagged 2 moved as one body. The undoped stacks' and crystalline oxides' values were calculated beforehand in our DFT code, with the same PAW files. A threshold shift is the vacuum step of a blank, which is the same stack with a layer of HfO₂, less this stack's. The learned potential is poor for open 4f shells, so it melted Y in place of Dy, and only the DFT relaxation tells the two apart. There Dy is trivalent, with its 4f electrons held in the core, so their levels are left out of the gap.", "check_against_measurements": "This method missed its check: for six elements, differences between mean shifts were 0.32 V off, where 0.25 was allowed and predicting no change gives 0.44. That supports a large change's direction, and not its size. The other quantities are unchecked. Measured with Dy alone, in other stacks: about −0.25 V from a 1 nm cap, of which an unknown share reached the interface (Van Elshocht et al., Journal of Vacuum Science and Technology B 27, 209, 2009). No measured shift was compared for Na.", "limits": "There is no silicon channel, gate metal or fixed charge, and the layer was put at the interface by hand. The potentials have no explicit long-range electrostatics. PET-MAD's energies favour large dipoles more than r²SCAN's do, so it probably exaggerates differences between layers. The slab's free faces can set its gap. The melt's height is fixed by an assumed volume for each oxide, which the added thickness mostly repeats.", "note": "This is one small glass. Its step scatters from glass to glass by 0.6 to 1.2 V, depending on the layer, so only the mean of many is a prediction. A state's shares are as our DFT code divides it among the atoms, and another division would give other shares.", "caution": "Some of these results are doubtful; see the notes after them.", "zero_of_the_shifts": "The blank only adds HfO₂ to HfO₂, which should shift nothing, yet its vacuum step lies 0.26 ± 0.05 V from that of the stack with no layer, for an unknown cause. So the zero of these shifts is unsure by about that much, and those from the blank were mostly more negative than the measured ones.", "threshold_shift_of_all_cells_V": {"mean": -0.84, "standard_error": 0.089, "cells": 127, "mean_from_the_stack_with_no_layer": -0.579}, "r2SCAN": {"vacuum_step_hafnia_less_silica_eV": -2.48, "slab_gap_eV": 3.094, "highest_filled_state_shares": {"O": 0.94, "Si": 0.04, "Hf": 0.0, "Dy": 0.0, "Na": 0.01}, "lowest_empty_state_shares": {"O": 0.39, "Si": 0.0, "Hf": 0.6, "Dy": 0.0, "Na": 0.0}, "threshold_shift_V": 1.378, "largest_force_left_eV_per_angstrom": 0.062, "dopants": {"Dy": {"effective_coordination_number": 4.84, "oxygen_bond_angstrom": 2.222, "share_of_its_oxygens_on_Si": 0.41, "share_of_its_oxygens_on_Hf": 0.55}, "Na": {"effective_coordination_number": 3.51, "oxygen_bond_angstrom": 2.375, "share_of_its_oxygens_on_Si": 0.83, "share_of_its_oxygens_on_Hf": 0.17}}, "Si_O_Si_bridges": 42, "oxygens_on_one_Si": 12, "O_O_bonds": 0}, "structure_from_the_learned_potentials": {"cell_angstrom": [10.5, 10.5, 29.0], "elements": "O Si O Si O O Si Si O Si O Si O O O O Si O O O O Si Si O O O Si O O O O O Si O O O O Si O O O O Si O O Si Si Si O O O Si O O Si O O O O O O Si Si O O O O O Si Si Si Si O O O O O Hf O Hf O Hf O O O O Hf O O O Hf O O O Hf Hf O O O O O Hf O O O Hf O O O O O Hf Hf Hf Hf Hf Hf O O Hf O O O O Hf Hf O Hf O O Hf O Hf O O O O Hf Hf Hf O O O O Dy O O O Na O Dy Dy O Dy O Na O Dy O O O Dy", "tags": "110001111000001110101000011001101010100010010100000011001001111111111100121211121111221212211211111221221222122112122122212212122222111122121211111111111111111111", "positions_angstrom": [[4.575, 6.415, 14.722], [6.186, 2.801, 11.12], [5.775, 4.204, 5.578], [0.482, 7.724, 6.221], [7.397, 4.171, 7.588], [2.523, 3.672, 9.972], [5.737, 10.271, 11.084], [1.723, 8.666, 12.556], [6.746, 3.619, 12.397], [7.151, 4.893, 6.141], [1.87, 5.605, 8.457], [2.647, 4.184, 8.467], [4.549, 8.046, 6.479], [10.038, 4.964, 7.453], [6.913, 2.662, 9.676], [7.569, 5.241, 10.06], [6.504, 6.473, 9.837], [0.224, 9.252, 5.677], [7.612, 7.685, 9.757], [6.677, 8.81, 7.592], [5.64, 1.334, 11.422], [1.114, 0.074, 6.13], [10.056, 5.0, 5.822], [2.691, 8.866, 8.382], [0.391, 0.531, 7.498], [2.868, 8.017, 13.535], [3.293, 3.448, 11.357], [0.072, 7.45, 7.797], [1.223, 1.496, 5.348], [10.154, 6.038, 9.938], [0.762, 2.056, 11.564], [8.544, 4.627, 5.317], [2.91, 9.338, 9.924], [0.797, 4.043, 5.341], [3.175, 1.945, 11.912], [3.434, 2.932, 5.633], [6.932, 10.131, 9.994], [5.918, 7.465, 7.11], [4.088, 4.281, 7.732], [10.306, 6.548, 5.339], [1.995, 5.87, 14.868], [8.363, 1.619, 7.683], [0.286, 5.98, 8.477], [9.623, 3.556, 10.108], [2.669, 10.062, 6.183], [6.172, 10.157, 14.099], [9.507, 0.617, 8.305], [7.537, 9.067, 8.938], [5.611, 6.534, 8.403], [2.092, 7.518, 6.169], [8.942, 9.605, 8.41], [4.738, 3.371, 6.535], [8.776, 2.133, 12.183], [9.727, 1.012, 9.838], [7.131, 2.637, 8.072], [1.788, 3.089, 7.595], [10.454, 2.73, 18.139], [5.706, 2.26, 7.306], [6.842, 6.506, 6.173], [7.027, 1.021, 14.263], [4.463, 9.613, 10.319], [9.761, 2.162, 10.958], [3.083, 7.098, 14.86], [5.616, 6.558, 11.153], [4.835, 3.77, 10.984], [2.27, 8.295, 10.997], [5.98, 9.61, 12.543], [2.141, 0.261, 10.118], [1.931, 0.967, 11.568], [9.073, 4.987, 10.609], [1.808, 2.898, 5.957], [3.081, 8.616, 6.817], [8.993, 0.449, 19.89], [2.014, 8.913, 23.679], [3.757, 5.025, 18.12], [5.514, 8.911, 23.675], [3.781, 0.519, 17.712], [3.802, 6.575, 19.542], [5.364, 7.663, 19.129], [3.765, 2.514, 23.241], [2.194, 2.504, 19.367], [5.599, 4.003, 18.305], [4.759, 0.078, 14.872], [5.575, 5.293, 20.006], [3.767, 3.983, 21.85], [7.266, 3.982, 21.859], [8.96, 4.266, 17.922], [2.023, 6.47, 23.623], [1.937, 5.287, 20.044], [0.264, 3.986, 21.862], [7.263, 2.509, 23.245], [3.761, 2.972, 14.462], [1.897, 0.684, 15.84], [9.013, 6.469, 23.63], [3.806, 1.16, 19.577], [1.864, 4.13, 18.249], [0.346, 2.992, 14.402], [7.097, 0.309, 17.865], [8.752, 3.507, 16.071], [2.018, 3.662, 23.671], [7.268, 1.257, 21.659], [3.807, 1.504, 15.791], [3.772, 6.511, 21.665], [0.256, 1.26, 21.664], [0.416, 10.365, 18.057], [5.517, 5.1, 22.147], [0.262, 9.232, 21.865], [7.267, 6.51, 21.668], [7.09, 5.349, 17.747], [3.762, 9.231, 21.858], [9.012, 3.661, 23.679], [0.268, 6.708, 19.578], [2.104, 3.987, 14.381], [3.765, 7.762, 23.252], [0.446, 1.18, 19.516], [0.264, 7.765, 23.258], [9.014, 5.102, 22.155], [0.253, 5.426, 17.938], [5.515, 1.218, 23.611], [7.264, 7.762, 23.255], [3.763, 1.256, 21.659], [9.221, 7.94, 19.446], [7.266, 9.229, 21.86], [5.515, 6.467, 23.624], [0.308, 1.856, 16.076], [0.262, 2.514, 23.249], [5.29, 2.545, 19.62], [5.515, 10.345, 22.142], [0.266, 6.512, 21.673], [9.012, 8.913, 23.683], [2.012, 10.349, 22.148], [5.511, 3.659, 23.672], [7.259, 6.854, 19.262], [2.086, 0.022, 20.037], [7.578, 2.946, 18.57], [8.962, 5.339, 19.849], [2.012, 1.222, 23.616], [9.012, 10.349, 22.148], [7.038, 1.255, 19.578], [2.017, 5.102, 22.149], [5.296, 2.716, 16.776], [9.01, 1.218, 23.622], [2.035, 3.306, 16.444], [2.053, 7.677, 19.059], [5.417, 5.339, 12.884], [6.841, 8.873, 14.835], [9.306, 5.21, 12.181], [2.801, 4.547, 12.456], [8.693, 7.592, 12.721], [5.472, 0.033, 20.083], [8.827, 9.568, 17.784], [7.328, 1.727, 16.204], [2.997, 7.932, 16.222], [8.58, 3.76, 13.623], [7.607, 7.787, 17.515], [1.121, 6.117, 11.72], [7.202, 5.637, 14.205], [2.325, 9.421, 17.507], [9.273, 0.65, 16.151], [1.802, 10.304, 12.678], [0.328, 7.994, 12.77], [6.504, 6.988, 15.715]]}, "structure_after_r2SCAN": {"cell_angstrom": [10.5, 10.5, 29.0], "elements": "O Si O Si O O Si Si O Si O Si O O O O Si O O O O Si Si O O O Si O O O O O Si O O O O Si O O O O Si O O Si Si Si O O O Si O O Si O O O O O O Si Si O O O O O Si Si Si Si O O O O O Hf O Hf O Hf O O O O Hf O O O Hf O O O Hf Hf O O O O O Hf O O O Hf O O O O O Hf Hf Hf Hf Hf Hf O O Hf O O O O Hf Hf O Hf O O Hf O Hf O O O O Hf Hf Hf O O O O Dy O O O Na O Dy Dy O Dy O Na O Dy O O O Dy", "tags": "110001111000001110101000011001101010100010010100000011001001111111111100121211121111221212211211111221221222122112122122212212122222111122121211111111111111111111", "positions_angstrom": [[4.534, 6.343, 14.592], [6.174, 2.737, 11.112], [5.775, 4.204, 5.578], [0.482, 7.724, 6.221], [7.397, 4.171, 7.588], [2.508, 3.656, 9.967], [5.712, 10.223, 11.053], [1.639, 8.65, 12.537], [6.718, 3.551, 12.397], [7.151, 4.893, 6.141], [1.87, 5.605, 8.457], [2.647, 4.184, 8.467], [4.549, 8.046, 6.479], [10.038, 4.964, 7.453], [6.912, 2.64, 9.678], [7.558, 5.24, 10.076], [6.501, 6.474, 9.826], [0.224, 9.252, 5.677], [7.604, 7.686, 9.761], [6.677, 8.81, 7.592], [5.612, 1.279, 11.428], [1.114, 0.074, 6.13], [10.056, 5.0, 5.822], [2.691, 8.866, 8.382], [0.391, 0.531, 7.498], [2.758, 7.969, 13.53], [3.284, 3.404, 11.334], [0.072, 7.45, 7.797], [1.223, 1.496, 5.348], [10.148, 6.026, 9.94], [0.753, 2.065, 11.558], [8.544, 4.627, 5.317], [2.872, 9.321, 9.921], [0.797, 4.043, 5.341], [3.158, 1.904, 11.896], [3.434, 2.932, 5.633], [6.899, 10.135, 9.961], [5.918, 7.465, 7.11], [4.088, 4.281, 7.732], [10.306, 6.548, 5.339], [1.979, 5.75, 14.842], [8.363, 1.619, 7.683], [0.286, 5.98, 8.477], [9.603, 3.543, 10.083], [2.669, 10.062, 6.183], [6.229, 10.041, 14.018], [9.507, 0.617, 8.305], [7.537, 9.067, 8.938], [5.611, 6.534, 8.403], [2.092, 7.518, 6.169], [8.942, 9.605, 8.41], [4.738, 3.371, 6.535], [8.761, 2.108, 12.146], [9.734, 0.99, 9.841], [7.131, 2.637, 8.072], [1.788, 3.089, 7.595], [10.417, 2.504, 18.058], [5.706, 2.26, 7.306], [6.842, 6.506, 6.173], [7.098, 0.891, 14.148], [4.422, 9.578, 10.326], [9.756, 2.156, 10.934], [3.044, 6.998, 14.797], [5.588, 6.562, 11.127], [4.829, 3.717, 10.963], [2.206, 8.289, 10.992], [5.989, 9.508, 12.48], [2.111, 0.249, 10.105], [1.896, 0.948, 11.549], [9.068, 4.975, 10.597], [1.808, 2.898, 5.957], [3.081, 8.616, 6.817], [8.945, 0.208, 19.788], [1.971, 8.674, 23.584], [3.715, 4.781, 18.045], [5.472, 8.672, 23.58], [3.769, 0.33, 17.634], [3.759, 6.338, 19.446], [5.324, 7.422, 19.063], [3.722, 2.274, 23.146], [2.145, 2.268, 19.287], [5.58, 3.792, 18.226], [4.836, -0.035, 14.828], [5.531, 5.056, 19.927], [3.724, 3.744, 21.755], [7.224, 3.742, 21.764], [8.921, 4.045, 17.841], [1.98, 6.231, 23.529], [1.893, 5.052, 19.963], [0.221, 3.747, 21.768], [7.221, 2.27, 23.151], [3.739, 2.824, 14.423], [1.874, 0.501, 15.8], [8.971, 6.23, 23.536], [3.772, 0.954, 19.494], [1.818, 3.898, 18.184], [0.342, 2.884, 14.345], [7.05, 0.096, 17.761], [8.709, 3.326, 15.993], [1.975, 3.422, 23.576], [7.226, 1.017, 21.565], [3.785, 1.335, 15.718], [3.73, 6.272, 21.57], [0.214, 1.021, 21.57], [0.368, 10.113, 17.983], [5.474, 4.861, 22.052], [0.219, 8.992, 21.77], [7.224, 6.27, 21.574], [7.074, 5.129, 17.679], [3.72, 8.992, 21.764], [8.97, 3.421, 23.584], [0.227, 6.481, 19.489], [2.103, 3.864, 14.338], [3.723, 7.523, 23.157], [0.402, 0.934, 19.413], [0.221, 7.525, 23.164], [8.972, 4.862, 22.06], [0.214, 5.194, 17.857], [5.473, 0.978, 23.516], [7.222, 7.522, 23.16], [3.72, 1.017, 21.564], [9.181, 7.703, 19.354], [7.224, 8.989, 21.766], [5.473, 6.228, 23.53], [0.292, 1.688, 15.967], [0.22, 2.274, 23.154], [5.256, 2.319, 19.52], [5.473, 10.106, 22.047], [0.224, 6.273, 21.578], [8.97, 8.673, 23.588], [1.97, 10.109, 22.053], [5.469, 3.42, 23.577], [7.225, 6.63, 19.177], [2.059, -0.217, 19.934], [7.551, 2.719, 18.498], [8.935, 5.102, 19.782], [1.97, 0.982, 23.521], [8.97, 10.11, 22.054], [6.995, 1.02, 19.477], [1.975, 4.863, 22.054], [5.273, 2.521, 16.698], [8.968, 0.979, 23.527], [2.014, 3.107, 16.377], [2.018, 7.442, 18.988], [5.396, 5.284, 12.791], [6.908, 8.761, 14.76], [9.309, 5.161, 12.178], [2.825, 4.496, 12.454], [8.61, 7.513, 12.775], [5.428, -0.195, 19.994], [8.783, 9.36, 17.657], [7.308, 1.541, 16.116], [3.042, 7.783, 16.193], [8.551, 3.704, 13.595], [7.544, 7.582, 17.45], [1.081, 6.082, 11.753], [7.174, 5.579, 14.152], [2.303, 9.24, 17.482], [9.256, 0.488, 16.103], [1.752, 10.289, 12.666], [0.238, 7.992, 12.753], [6.433, 6.898, 15.632]]}, "notes_on_the_results": {"known_limit": "Where our DFT code holds a lanthanide's 4f shell in the core, it uses pslibrary's PAW files with an added f projector. That projector was set by agreement with VASP, so a repeat in VASP isn't wholly independent. "}, "run_times": ["melt and quench of 2 cells with the learned potential PET-MAD, 64 runs (162 atoms): 2,286 to 7,151 s each on 4 vCPUs (AMD EPYC, Intel Xeon).", "r²SCAN relaxation in our DFT code, 127 runs (162 atoms): 120 to 1,140 s each on 16 vCPUs (AMD EPYC, Intel Xeon).", "HSE06 single point in our DFT code, 4 runs (162 atoms): 818 to 1,476 s each on 16 vCPUs (Intel Xeon)."]}